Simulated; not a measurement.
{"formula": "Pr3Sb5O12", "space_group": "I-43m", "property": "large polarons", "method": {"name": "r²SCAN, by Fröhlich's model and Feynman's solution of it, from the band masses, the Born charges and the vibrations at Γ", "program": "our DFT code", "known_error": "In our tests on six simple semiconductors and halides, the electrons' coupling lay within 20% of the value that follows from measurements in five (listed by Devreese, arXiv:cond-mat/0004497) and was half of it in CuCl (whose measured phonon we took from memory), and holes, edges of d or f bands and compounds of Pb, Bi or Po weren't tested; none of those tests used our PAW files with 4f in the core."}, "notes": ["Spin–orbit coupling is left out. Where an edge is made of the levels of Sb, other than s levels, it can change that carrier's mass severalfold, and the other values change with the mass.", "With 4f held in the core, the band edges are those of the other electrons, and the real crystal may have a 4f level between them.", "Masses are in electron masses, at the polar phonons' energy from each band edge, and α is the Fröhlich coupling. The model leaves out short-range forces, which can trap a carrier whatever its α.", "Here k is in the reciprocal vectors of the cell that is given.", "The remaining notes are on the crystal's structure and ground state.", "Pr is calculated as trivalent, with its 4f electrons held in the core, so their moment and levels are left out. Its PAW file is pslibrary's, regenerated with an added f projector that was set by agreement with VASP.", "Pr's filled 4f level can really lie above the anions' bands, and narrow the gap greatly.", "The gap in r²SCAN is usually too narrow, unless a real 4f level lies inside it.", "The ground state's values with spin–orbit coupling are our DFT code's without it, plus the changes that VASP finds in r²SCAN, since our DFT code can't add it with our PAW files that hold 4f electrons in the core."], "values": {"electron_frohlich_coupling": null, "electron_polaron_binding_meV": null, "electron_polaron_mass_m_e": null, "hole_frohlich_coupling": null, "hole_polaron_binding_meV": null, "hole_polaron_mass_m_e": null, "mean_longitudinal_polar_phonon_meV": 48}, "structure": {"cell": {"a": 11.112}, "sites": [["Pr", "12d", 0.25, 0.5, 0], ["Sb", "8c", 0.2476, 0.2476, 0.2476], ["Sb", "12e", 0.2797, 0, 0], ["O", "24g", 0.0971, 0.0971, 0.3897], ["O", "24g", 0.138, 0.138, 0.6671]], "relaxed_in": "r²SCAN", "starting_structure": "a measured one from the Crystallography Open Database"}, "ground_state": {"method": "r²SCAN", "program": "our DFT code", "energy_above_hull_meV_per_atom": 0, "magnetic_order_without_4f_moments": "none"}, "notes_on_the_results": {"notes": ["ε∞ is 4.51 and ε₀ is 19.9, and 1/ε∞ − 1/ε₀, as a mean over directions, is 0.172. The longitudinal polar modes that screen most lie between 19 and 86 meV. One mean stands for them only roughly.", "Electrons, at N: the conductivity mass is 2.0, and α uses ⟨√m⟩² = 9.6. Summed over the polar modes, α is 9.45, and with a mean phonon of 48 meV the length √(ħ/2mω) is 2.9 Å. The polaron is bound by 591 meV, and its mass is 270. By direction and band, the masses run from about 2.2 to 170 or more, so one mass stands for them only roughly. The polaron's binding and mass are unsure, since so strongly coupled a carrier may well trap itself and hop, which a large polaron's model doesn't describe. None of these numbers for the electrons counts as a value, since in some directions their band turns back short of the energy at which its mass is fitted, which can make the conductivity mass several times too light, and since in r²SCAN another valley at a point near k = (0.73, 0, 0), or a flat stretch of the band, lies within 0.05 eV of their edge, and the model leaves that out.", "Holes, at N: their bands are flat in some direction, so they have no mass, and the model doesn't apply."]}, "run_times": {"this_property": ["Our DFT code, r²SCAN DFPT Γ-point phonons, permittivity and Born charges with their ground state (40 atoms, 3×3×3 k-mesh, 4×4×4 k-mesh for the field's response in a reduced basis): 15 min on 16 vCPUs (AMD EPYC).", "Our DFT code, r²SCAN single point with band energies, 3 runs (40 atoms, 3×3×3 k-mesh): from 26 s (bands at 12 k-points) to 64 s (bands at 49 k-points) on 16 vCPUs, summing to 2.1 min.", "Together these used 4.4 vCPU-hours."]}}